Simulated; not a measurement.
{"material": "amorphous B₆₆N₂₆C₈ at 3.087 g/cm³", "family": "covalent amorphous films", "design": {"base": "B", "second": "N", "second_percent": 26, "third": "C", "third_percent": 8, "fourth": null, "fourth_percent": 0, "packing": 100}, "nominal_atomic_percent": {"B": 66.0, "C": 8.0, "N": 26.0}, "method": "One cell of this glass, which learned potentials quenched from the melt and DFT then relaxed. One cell's values scatter about the glass's. Springs hindered gas molecules from forming while it was hot, and where there is Si they also hinder any O from bonding to C or H. The density is an input. So fast a quench leaves far more dangling bonds than a real film has, and the composition may really crystallise or unmix. VASP then calculated the cells in r²SCAN+rVV10 at one k-point, without spin. A cell counts as relaxed if no force is over 0.15 eV/Å. A learned potential proposes how the ions follow a strain or a field, and directions in which it slides are pinned. That can leave one cell's modulus a fifth too high. The moduli are Voigt's averages, an upper bound. Neighbours are counted within 0.4 Å of the sum of their covalent radii but not across four-membered rings, and their means are over the atoms other than hydrogen. The mean bond length averages each kind of bond's median, and leaves out bonds to hydrogen. The formation energy is from the elements' crystals and molecules, whose runs had their own cutoff and k-meshes, with no correction. The electrons' responses are plain r²SCAN's. The spectrum is of independent electrons on a finer mesh, with the empty bands raised by HSE06's shift. The index is at 633 nm, from ε∞ in a finite field, with that spectrum's dispersion. A defect's absorption can pull a cell's index below √ε∞.", "check_against_measurements": {"summary": "Against measurements on deposited films, at their measured densities, this method's mean error, and its root-mean-square error in a change, were: Young's modulus 15% high and 31% (9 cases, and 4 with no value); index 31% high and 76% (10 cases, and 7 with no value); dielectric constant κ 4% low and 23% (13 cases, and 1 with no value). Over amorphous materials of all sorts, they were 1% high and 2% for 50 bond lengths, and 1% high and 13% for 53 coordination numbers. The index did no better than predicting no change. No formation energy or thermal conductivity was compared.", "properties": {"Young's modulus": {"bar": "missed, with an error in a change of 31%, against a bar of 22% and 143% for predicting no change", "least_change_taken_as_resolved": "37%"}, "dielectric constant κ": {"bar": "missed, with an error in a change of 23%, against a bar of 15% and 40% for predicting no change", "least_change_taken_as_resolved": "27%"}, "mean bond length": {"bar": "missed, with an error in a change of 2.7% among films, against a bar of 2% and 22% for predicting no change", "least_change_taken_as_resolved": "4%"}, "mean coordination number": {"bar": "missed, with an error in a change of 13% (15% among films), against a bar of 10% and 69% for predicting no change", "least_change_taken_as_resolved": "17%"}}, "failed": {"refractive index": "an error in a change of 76%, against a bar of 3.5% and 18% for predicting no change"}}, "atoms_in_the_cell": {"B": 66, "C": 8, "N": 26}, "density_g_per_cm3": 3.087, "mean_coordination": 4.68, "mean_bond_length_angstrom": 1.64, "formation_energy_ev_per_atom": -0.246, "pressure_gpa": 18.467, "electronic_dielectric_constant": 8.867, "hse06_gap_between_levels_at_gamma_ev": 1.407, "failures": ["It gave no ions' response. The learned potential, which proposes the ions' moves, kept sliding into other minima.", "It gave no elastic constants. The learned potential, which proposes the ions' moves, kept sliding into other minima."], "structure_from_the_learned_potential": {"cubic_cell_side_angstrom": 8.579, "positions_angstrom": {"B": [[0.571, 2.958, 4.064], [0.675, 5.973, 0.528], [0.418, 0.82, 7.65], [3.134, 4.396, 4.098], [4.864, 7.207, 0.575], [1.68, 1.962, 4.97], [3.07, 5.667, 1.267], [3.24, 3.333, 0.342], [4.984, 1.959, 2.84], [5.162, 2.387, 7.382], [6.848, 0.686, 6.149], [1.45, 1.171, 1.314], [6.409, 8.465, 2.561], [2.799, 7.562, 6.634], [4.232, 4.819, 6.673], [3.536, 3.532, 2.728], [3.806, 3.695, 5.482], [2.858, 2.353, 6.063], [4.879, 0.56, 4.776], [2.87, 1.788, 0.415], [7.204, 4.193, 7.087], [8.485, 7.952, 0.842], [5.101, 4.824, 8.383], [1.278, 4.784, 6.431], [4.159, 5.655, 4.815], [2.556, 5.796, 7.276], [6.779, 5.101, 4.594], [2.059, 3.683, 5.241], [7.895, 2.064, 1.793], [6.346, 0.57, 0.217], [7.864, 6.521, 2.687], [4.048, 0.742, 0.79], [2.543, 1.033, 3.813], [7.585, 6.156, 5.711], [5.079, 7.681, 6.827], [7.641, 2.733, 5.083], [3.013, 0.943, 2.009], [3.103, 7.273, 4.942], [8.322, 7.184, 6.824], [4.497, 2.101, 5.764], [2.698, 3.975, 6.853], [6.92, 6.567, 8.017], [0.516, 0.456, 5.411], [6.074, 4.57, 3.084], [2.848, 5.99, 3.771], [2.234, 7.647, 8.478], [8.104, 0.295, 4.094], [3.896, 7.921, 2.629], [1.492, 7.699, 5.64], [1.13, 3.768, 1.633], [6.431, 7.003, 4.677], [6.893, 1.383, 4.465], [0.669, 6.166, 5.624], [7.473, 2.657, 7.954], [2.207, 2.481, 7.666], [0.288, 3.922, 7.656], [5.481, 6.063, 2.244], [3.658, 1.41, 7.299], [4.028, 6.425, 6.356], [1.551, 7.405, 2.751], [7.966, 2.003, 3.495], [5.371, 3.55, 6.109], [7.358, 4.539, 0.792], [1.474, 5.023, 4.201], [7.762, 4.925, 3.258], [5.59, 2.822, 1.1]], "C": [[6.786, 3.945, 5.625], [1.54, 6.75, 4.32], [5.437, 5.833, 4.002], [0.331, 2.179, 5.831], [3.694, 8.071, 0.022], [6.562, 5.12, 8.09], [6.947, 5.413, 2.003], [0.587, 2.306, 7.331]], "N": [[5.264, 7.57, 2.079], [5.315, 1.33, 1.106], [4.729, 3.391, 0.007], [1.722, 0.36, 2.641], [4.551, 5.728, 0.901], [0.312, 4.538, 0.541], [3.632, 8.435, 4.143], [2.93, 6.69, 2.445], [8.168, 0.079, 6.674], [6.47, 1.531, 7.509], [0.581, 4.288, 3.247], [3.473, 1.997, 2.963], [5.94, 7.668, 8.17], [1.069, 0.123, 0.225], [3.841, 8.519, 7.189], [7.403, 0.363, 1.309], [5.199, 3.436, 2.542], [5.799, 8.182, 5.622], [2.693, 4.14, 1.506], [2.115, 6.166, 0.136], [7.069, 2.999, 0.85], [0.445, 6.891, 1.848], [0.721, 2.373, 1.487], [7.323, 7.665, 3.53], [8.317, 6.877, 8.302], [5.76, 0.976, 3.585]]}}, "structure_relaxed_by_dft": {"cubic_cell_side_angstrom": 8.579, "positions_angstrom": {"B": [[0.605, 2.999, 3.937], [0.681, 5.956, 0.539], [0.372, 0.771, 7.67], [3.109, 4.446, 4.102], [4.873, 7.284, 0.597], [1.686, 2.114, 4.912], [3.08, 5.682, 1.235], [3.314, 3.232, 0.26], [4.893, 2.094, 3.133], [5.216, 2.407, 7.313], [6.825, 0.689, 6.134], [1.464, 1.079, 1.29], [6.391, 8.492, 2.527], [2.816, 7.64, 6.677], [4.221, 4.874, 6.705], [3.495, 3.572, 2.725], [3.868, 3.804, 5.462], [2.886, 2.394, 6.001], [4.882, 0.539, 4.754], [2.9, 1.476, 0.416], [7.286, 4.242, 7.072], [8.46, 7.893, 0.857], [5.099, 4.839, 8.289], [1.276, 4.749, 6.433], [4.153, 5.626, 4.853], [2.563, 5.712, 7.292], [6.738, 5.194, 4.569], [2.104, 3.711, 5.275], [7.92, 2.019, 1.765], [6.369, 0.55, 0.14], [7.831, 6.505, 2.707], [4.177, 0.687, 1.024], [2.494, 1.047, 3.883], [7.485, 6.123, 5.833], [5.041, 7.681, 6.823], [7.692, 2.721, 5.126], [2.99, 0.977, 2.074], [3.03, 7.318, 4.99], [8.296, 7.166, 6.878], [4.577, 2.21, 5.672], [2.711, 3.968, 6.968], [6.909, 6.504, 7.844], [0.46, 0.453, 5.501], [6.071, 4.549, 3.053], [2.802, 6.016, 3.804], [2.167, 7.677, 8.344], [8.034, 0.224, 4.205], [3.883, 7.907, 2.663], [1.456, 7.742, 5.715], [1.231, 3.642, 1.358], [6.409, 7.012, 4.685], [6.873, 1.419, 4.431], [0.626, 6.22, 5.713], [7.562, 2.579, 7.971], [2.291, 2.344, 7.659], [0.295, 3.827, 7.626], [5.499, 6.069, 2.227], [3.841, 1.457, 6.951], [3.955, 6.441, 6.375], [1.521, 7.382, 2.78], [7.916, 2.092, 3.467], [5.452, 3.644, 6.093], [7.377, 4.514, 0.804], [1.384, 5.072, 4.415], [7.746, 4.933, 3.318], [5.624, 2.743, 1.086]], "C": [[6.891, 4.028, 5.623], [1.512, 6.783, 4.369], [5.398, 5.838, 3.98], [0.379, 2.064, 5.826], [3.534, 8.384, 8.543], [6.597, 5.042, 8.122], [6.938, 5.396, 2.0], [0.652, 2.256, 7.33]], "N": [[5.255, 7.575, 2.081], [5.394, 1.288, 0.983], [4.763, 3.357, 8.545], [1.687, 0.33, 2.691], [4.544, 5.789, 0.849], [0.351, 4.509, 0.526], [3.615, 8.453, 4.173], [2.916, 6.681, 2.458], [8.069, 0.042, 6.726], [6.519, 1.578, 7.441], [0.526, 4.356, 3.47], [3.432, 2.042, 3.037], [5.898, 7.652, 8.138], [1.005, 0.067, 0.228], [3.88, 0.044, 7.148], [7.41, 0.341, 1.302], [5.172, 3.418, 2.555], [5.771, 8.187, 5.616], [2.734, 4.066, 1.43], [2.135, 6.184, 0.114], [7.099, 2.964, 0.841], [0.441, 6.852, 1.878], [0.774, 2.319, 1.441], [7.289, 7.678, 3.535], [8.284, 6.83, 8.332], [5.726, 0.993, 3.554]]}}, "run_times": ["melt and quenches on learned NEPs in LAMMPS, and an anneal on PET-MAD-S 1.6, 6 runs (100 atoms): 6,121 to 6,726 s each on 4 vCPUs (AMD EPYC).", "r²SCAN+rVV10 relaxation in VASP, 6 runs (100 atoms): 322 to 1,112 s each on 16 vCPUs (AMD EPYC, Intel Xeon).", "r²SCAN response to a field in VASP, 3 runs (100 atoms): 793 to 1,273 s each on 16 vCPUs (AMD EPYC).", "r²SCAN+rVV10 force constants in VASP (100 atoms): 490 s on 16 vCPUs (AMD EPYC).", "r²SCAN+rVV10 elastic constants in VASP, 5 runs (100 atoms): 513 to 1,075 s each on 16 vCPUs (AMD EPYC).", "HSE06 levels in VASP, 4 runs (100 atoms): 41 to 59 s each on 16 vCPUs (AMD EPYC).", "r²SCAN optical spectrum in VASP, 4 runs (100 atoms): 138 to 174 s each on 16 vCPUs (AMD EPYC, Intel Xeon).", "a step, with no result: 1,187 s on 16 vCPUs (Intel Xeon).", "r²SCAN+rVV10 force constants in VASP, with no result, 2 runs: 193 to 269 s each on 16 vCPUs (AMD EPYC, Intel Xeon).", "r²SCAN+rVV10 elastic constants in VASP, with no result: 173 s on 16 vCPUs (Intel Xeon).", "r²SCAN response to a field in VASP, with no result: 3,927 s on 16 vCPUs (AMD EPYC)."]}